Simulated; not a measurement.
{"formula": "Cs2S2O3·H2O", "space_group": "C2/m", "property": "band gap under pressure", "method": {"name": "r²SCAN, from cells of slightly less and more volume with the shape and atoms relaxed, at 0 K", "program": "dft", "known_error": "In our tests of r²SCAN on nine mostly stiff crystals without moments, the gap's dE/d ln V was on average 1.0 eV from the measured one and its dE/dP 7 meV per GPa, though a soft crystal's error per GPa can be many times that."}, "notes": ["The remaining notes are on the crystal's structure and ground state.", "The gap in r²SCAN is typically 20 to 30% too narrow, by our tests."], "caution": "Some of these results are doubtful; see the notes after them.", "structure": {"cell": {"a": 11.281, "b": 5.82, "c": 11.259, "beta": 95.15}, "sites": [["Cs", "4i", 0.1521, 0, 0.4215], ["Cs", "4i", 0.2289, 0, 0.8509], ["H", "8j", 0.0493, 0.1341, 0.1154], ["S", "4i", 0.4544, 0, 0.1296], ["S", "4i", 0.4665, 0, 0.3119], ["O", "4i", 0.1017, 0, 0.1206], ["O", "4i", 0.4055, 0, 0.6467], ["O", "8j", 0.0926, 0.2906, 0.6488]], "relaxed_in": "r²SCAN", "starting_structure": "a calculated one from the Materials Project"}, "values": {"gap_slope_with_pressure_meV_per_GPa": null, "gap_slope_with_log_volume_eV": null, "least_direct_gap_slope_with_log_volume_eV": null, "hydrostatic_bulk_modulus_GPa": 19.0}, "ground_state": {"method": "r²SCAN", "program": "dft", "energy_above_hull_meV_per_atom": 28, "band_gap_eV": 4.66, "magnetic_order": "none"}, "notes_on_the_results": {"notes": ["With 2% less and more volume (steps of 0.02 in ln V), and the shape and atoms relaxed, the pressure changes by +0.41 and −0.35 GPa, which is a bulk modulus of 19.0 GPa. Each 1% of volume changes a by 0.40%, b by 0.12% and c by 0.44%, and the angles too.", "The r²SCAN gap changes by +32 meV when squeezed and by −53 meV when stretched. Those make no single slope. The squeezed side alone gives a dE/d ln V of −1.61 eV and the stretched side −2.66, and neither counts as a result.", "The least direct gap changes by +36 meV when squeezed and by −53 meV when stretched. Those make no single slope. The squeezed side alone gives a dE/d ln V of −1.78 eV and the stretched side −2.66, and neither counts as a result."]}, "run_times": {"this_property": ["r²SCAN relaxation in a fixed cell, 9 runs (20 atoms, 120 k-points): from 13 s (2 steps) to 30 s (5 steps) on 16 vCPUs (AMD EPYC), summing to 3.5 min.", "r²SCAN single point with band energies, 3 runs (20 atoms, 24 k-points): from 7 s (bands at 30 k-points) to 8 s (bands at 29 k-points) on 16 vCPUs (AMD EPYC), summing to 22 s.", "Together these used 62 vCPU-minutes."]}}